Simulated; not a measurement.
{"formula": "NiGa2Te4", "space_group": "P1", "property": "band gap", "method": {"name": "HSE06, without phonons or spin–orbit coupling", "program": "dft", "known_error": "In our tests on 44 magnetic insulators of 3d metals, HSE06 missed the measured gap, mostly an edge of absorption, by 0.7 eV on average, and was usually too wide."}, "notes": ["Whether the gap is direct is judged in the zone of the magnetic cell, which is twice as large as the crystal's primitive cell and folds its bands.", "Spin–orbit coupling, which is left out, may narrow this gap.", "In our tests on 257 tellurides, it took 0.2 eV off the gap in the median, and up to 0.6.", "HSE06 can open a false gap in a magnetic chalcogenide, pnictide or intermetallic compound of V, Cr, Fe, Co or Ni that is really a metal, or make a real gap far too wide: in one of our tests three times the measured one.", "HSE06 with spin–orbit coupling isn't set up here for magnets.", "The remaining notes are on the crystal's structure and ground state.", "r²SCAN+rVV10 can give a metal moments that are too large, or that the real one lacks, and can choose the wrong order."], "caution": "The crystal's structure or ground state is in some doubt; see the notes after the results.", "structure": {"cell": {"a": 5.762, "b": 5.912, "c": 7.106, "alpha": 67.05, "beta": 66.4, "gamma": 89.76}, "sites": [["Ni", "1a", 0, 0, 0], ["Ga", "1a", 0.4745, 0.4923, 0.0049], ["Ga", "1a", 0.7132, 0.2326, 0.5077], ["Te", "1a", 0.088, 0.6241, 0.2741], ["Te", "1a", 0.3238, 0.4018, 0.7314], ["Te", "1a", 0.5831, 0.0833, 0.2542], ["Te", "1a", 0.8735, 0.8634, 0.7526]], "relaxed_in": "r²SCAN+rVV10", "starting_structure": "a calculated one from the Alexandria database"}, "values": {"band_gap_eV": 0.74, "gap_type": "indirect", "least_direct_gap_eV": 1.08, "band_gap_with_spin_orbit_eV": null}, "ground_state": {"method": "r²SCAN+rVV10", "program": "dft", "energy_above_hull_meV_per_atom": 74, "band_gap_eV": 0.0, "band_gap_with_spin_orbit_eV": 0.0, "magnetic_order": "antiferromagnetic"}, "notes_on_the_results": {"notes": ["The structure was relaxed as a metal's, since r²SCAN+rVV10 leaves it no gap.", "The remaining notes are on the crystal's structure and ground state.", "The crystal's relaxation began in space group I-4 with 7 atoms in the primitive cell, and didn't keep that symmetry.", "Another structure of this formula, one built by analogy in space group Pnma, lies 6 meV per atom below the crystal."]}, "run_times": {"this_property": ["HSE06 single point with band energies, 2 runs (14 atoms, 40 k-points, bands at 6 k-points, spin-polarised): 80 to 83 s each on 32 vCPUs (AMD EPYC).", "PBEsol+U single point, 2 runs (14 atoms, 8 k-points, spin-polarised): 13 to 18 s each on 4 vCPUs (AMD EPYC).", "PBEsol+U search for the lowest filling of the orbitals (14 atoms, 8 k-points, spin-polarised, light settings): 65 s on 4 vCPUs (AMD EPYC).", "Together these used 93 vCPU-minutes."]}}